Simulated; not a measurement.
{"formula": "SrZrPd6", "space_group": "P4/mmm", "property": "optical response and colour of a metal", "method": {"name": "r²SCAN", "program": "dft", "known_error": "In our tests on 21 metals, its reflectance near 633 nm missed the measured one by 4 percentage points in the median, but by 19 to 28 in copper, TiN and AuAl₂, and in an earlier test by 38 in VN."}, "notes": ["The spectrum is that of independent particles, without local fields or spin–orbit coupling. The free electrons' damping isn't calculated, but taken as 0.1 eV. The transitions between bands are smeared by 0.1 eV, and their lifetimes, which would smooth peaks and dips, are left out.", "A reflectance is a flat surface's at normal incidence, and the colour is that of its mirror reflection in daylight. They and ε are means over polarisations. The film is free-standing and has that mean ε, and the sunlight is AM1.5G. The sphere is far smaller than the wavelength, and a value for a range is a mean over photon energy. The dip is the lowest clear local minimum from 390 to 750 nm, and its place is only rough.", "The lowest plasmon is taken as the first energy at which ε₁ rises through zero with an ε₂ under 2, or under 5 if that zero is sharp. The strongest peak of energy loss can lie far higher. Over 8 eV ε₁ often grazes zero, so the plasmon can be many eV wide, and another zero could have counted. Its energy hasn't been tested against measurement."], "values": {"unscreened_plasma_energy_of_free_electrons_eV": 3.63, "least_unscreened_plasma_energy_over_polarisations_eV": 3.47, "polarisation_of_plasmon_and_onset": "along c", "lowest_plasmon_eV": 8.98, "interband_onset_eV": null, "reflectance_percent": {"450 nm": 53, "550 nm": 60, "633 nm": 54, "650 nm": 53}, "permittivity_at_633_nm": {"ε1": 18, "ε2": 27}, "dip_in_reflectance": {"wavelength_nm": 400, "reflectance_percent": 46}, "interband_ε2": {"0.5 eV": 38, "0.75 eV": 15, "1 eV": 6.4, "1.25 eV": 5.7, "1.5 eV": 16, "2 eV": 28, "3 eV": 13, "5 eV": 8.8}, "colour_CIELAB": {"L*": 81, "a*": -6, "b*": 5, "C*": 8}, "sunlight_absorbed_by_an_opaque_piece_percent": 49, "daylight_through_a_10_nm_film_percent": 13, "width_of_hyperbolic_range_eV": 0.0, "absorption_of_a_small_sphere_in_water_um2_per_um3": {"400 to 700 nm": 12, "700 to 1350 nm": 3.7}, "mean_interband_ε2_from_800_to_2500_nm": 13}, "structure": {"cell": {"a": 4.1, "c": 8.222}, "sites": [["Sr", "1a", 0, 0, 0], ["Zr", "1b", 0, 0, 0.5], ["Pd", "1c", 0.5, 0.5, 0], ["Pd", "1d", 0.5, 0.5, 0.5], ["Pd", "4i", 0, 0.5, 0.2709]], "relaxed_in": "r²SCAN", "starting_structure": "a guess, made by putting other elements into a known structure and scaling its cell"}, "ground_state": {"method": "r²SCAN", "program": "dft", "energy_above_hull_meV_per_atom": 55, "magnetic_order": "none"}, "notes_on_the_results": {"notes": ["The free electrons' plasma energy is 3.63 eV (3.5 across c and 3.9 along c). The plasmon is given for light polarised along c, where the crystal conducts best. That polarisation's ε₁ first rises through zero at 0.97 eV, but with an ε₂ of 11 that is too damped to count as a plasmon. The lowest zero that is sharp, or has little loss, is the plasmon at 8.98 eV.", "Up to 8 eV, the mean ε₂ of the transitions between bands has local peaks of 40 at 0.5 eV and 35 at 2.2 eV. For light polarised along c, the ε₂ of the transitions between bands is already over 1 at 0.3 eV, the lowest energy that is looked at, so no onset is given. A clear window, in which it stays under 1 just above the plasmon, is looked for only where the plasmon lies under 5 eV.", "Between 0.5 and 5 eV, a small sphere of it in water absorbs with its most prominent peak at 0.93 eV, where its cross-section for each volume is 9.5 μm² per μm³ and ε is −0.43 + 8.3i for the polarisation that absorbs most. By 5 eV that cross-section has risen further, to 61. The sphere's plasmon needs ε₁ near −3.5 and a small ε₂.", "From 3.46 eV to 3.82 eV, ε₁ is negative for one polarisation and positive for another, and that is the widest of several such stretches. But to count as hyperbolic it has to be larger in size than ε₂ in both, and no such range is 0.05 eV wide. Within that stretch it comes nearest at 3.63 eV, where ε is −0.91 + 15i across c and 1.1 + 16i along c."]}, "run_times": {"this_property": ["r²SCAN single point with independent-particle optics (8 atoms, 432 k-points, 148 bands, k·p interpolation between the k-points): 1.8 min on 4 vCPUs (AMD EPYC)."]}}